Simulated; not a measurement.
{"formula": "ZrVAl", "space_group": "Imma", "property": "magnetic moments under pressure", "method": {"name": "r²SCAN, from cells of slightly less and more volume with the shape and atoms relaxed, at 0 K", "program": "dft", "known_error": "In our tests of r²SCAN on three strongly magnetic metals, the net moment's fall with pressure was within 12% of the measured one in two of them, but three times too small in YFe₂, and in 29 crystals whose d ln m/d ln V was 1 or more, another meta-GGA found no magnetic order in half, and typically differed by a factor of two in the rest."}, "notes": ["r²SCAN can give V, Cr or Mn moments that are too large, or that the real metal lacks, and may then make it far too soft. In one test, on ten metals in which a third or more of the atoms were of those elements and had at least 1 μB, three bulk moduli were 24 to 43% below the measured ones, and the rest within 18%.", "The remaining notes are on the crystal's structure and ground state.", "r²SCAN can give a metal moments that are too large, or that the real one lacks, and can choose the wrong order.", "r²SCAN's large moments on V made several metals' volumes over 5% too large in our tests."], "caution": "The crystal's structure or ground state is in some doubt; see the notes after the results.", "values": {"log_moment_slope_with_log_volume": 1.84, "hydrostatic_bulk_modulus_GPa": 111}, "structure": {"cell": {"a": 5.261, "b": 5.375, "c": 7.592}, "sites": [["Zr", "4e", 0, 0.25, 0.6147], ["V", "4c", 0.25, 0.25, 0.25], ["Al", "4a", 0, 0, 0]], "relaxed_in": "r²SCAN", "starting_structure": "a calculated one from the Alexandria database"}, "ground_state": {"method": "r²SCAN", "program": "dft", "energy_above_hull_meV_per_atom": 37, "magnetic_order": "ferrimagnetic"}, "notes_on_the_results": {"notes": ["With 2% less and more volume (steps of 0.02 in ln V), and the shape and atoms relaxed, in the same magnetic order, the pressure changes by +2.30 and −2.15 GPa, which is a bulk modulus of 111 GPa. Each 1% of volume changes a by 0.42%, b by 0.30% and c by 0.28%.", "The integral of the spin density's size, which is 0.94 μB per atom, changes by −3.82% when squeezed and by +3.54% when stretched, so d ln m/d ln V is 1.84. The net moment changes by +0.010 and −0.011 μB per formula unit.", "The remaining notes are on the crystal's structure and ground state.", "In its magnetic order, a distortion shifts atoms by up to 0.01 Å, which is averaged out in the structure that is given."]}, "run_times": {"this_property": ["r²SCAN relaxation in a fixed cell, 6 runs (12 atoms, 420 k-points, spin-polarised): from 30 s (1 step) to 51 s (4 steps) on 16 vCPUs (AMD EPYC), summing to 4.1 min."]}}